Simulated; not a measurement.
{"formula": "TlPb2CeBr8", "space_group": "P2/m", "property": "relaxed structure and formation energy", "method": {"name": "r²SCAN+U (U = 1 eV on Ce)", "program": "dft", "known_error": "On oxides and halides of Ce and uranium in our tests, it missed measured formation enthalpies by 0.04 eV per atom on average."}, "notes": ["A learned potential took the relaxation's first steps, and DFT finished it. No distortion of lower symmetry was looked for, except any that an order of spins or orbitals brings, so the crystal may be unstable against one.", "The values with spin–orbit coupling rest on a further run, with no atom moved and the spins started along c. All the others leave it out. Without spin–orbit coupling, the formation energy of a compound of Pb or Bi is probably too low.", "The hull is built from a list of measured and predicted phases of these elements, in the same method. Most of those were relaxed by a learned potential and then loosely by DFT, which in a few left the potential's cell as it was.", "The energies of the metals with a U, and of O₂, F₂ and Cl₂, each have a shift that is fitted to measured formation enthalpies.", "A label such as Br1 counts that element's sites, in the structure's order.", "The formation energy is relative to hcp Tl, fcc Pb, Ce's fitted energy and solid Br₂.", "Our list of phases has no other structure of this formula, so none was compared.", "The electrons with a U may settle in several states, and this is the lowest that a search found in this cell. The moment on Ce is the spin alone, without the orbital moment, which opposes the spin and is usually larger.", "The formation energy isn't corrected for spin–orbit coupling.", "In our tests on UO₂, CeO₂ and CeF₃, the gap in r²SCAN+U was about 1 to 3 eV too narrow (against the measured gaps in Chen and Kaltsoyannis, J. Phys. Chem. C 126, 11426, 2022; Lukens et al., Chemical Science, 2023; and Itoh et al., Journal of Luminescence, 2009).", "With spin–orbit coupling a gap in r²SCAN+U is usually too narrow, so it needn't be nearer the real one than the gap without.", "r²SCAN+U can choose the wrong magnetic order, or give one to a crystal that really has none."], "caution": "Some of these results are doubtful; see the notes after them.", "structure": {"cell": {"a": 6.908, "b": 9.245, "c": 7.244, "beta": 90.63}, "sites": [["Tl", "1a", 0, 0, 0], ["Pb", "2l", 0.5, 0.2454, 0.5], ["Ce", "1b", 0, 0.5, 0], ["Br", "2m", 0.2643, 0, 0.631], ["Br", "2n", 0.243, 0.5, 0.6659], ["Br", "4o", 0.2503, 0.275, 0.1534]], "relaxed_in": "r²SCAN+U (U = 1 eV on Ce)", "before_relaxation": {"source": "a calculated one from the Alexandria database", "space_group": "P2/m", "cell": {"a": 6.971, "b": 9.321, "c": 7.331, "beta": 90.68}, "sites": [["Tl", "1a", 0, 0, 0], ["Pb", "2l", 0.5, 0.2462, 0.5], ["Ce", "1b", 0, 0.5, 0], ["Br", "2m", 0.2694, 0, 0.6347], ["Br", "2n", 0.2471, 0.5, 0.6727], ["Br", "4o", 0.2442, 0.2766, 0.158]]}}, "values": {"formation_energy_eV_per_atom": -1.414, "energy_above_hull_meV_per_atom": 47, "band_gap_eV": 2.09, "gap_is_direct": true, "least_direct_gap_eV": 2.09, "density_g_per_cm3": 5.02, "volume_Å3_per_atom": 38.55, "magnetic_order": "ferromagnetic", "kind_of_order_is_decided_in_this_method": false, "net_moment_μB_per_formula_unit": 1.0, "band_gap_with_spin_orbit_eV": 1.99, "dimensions_of_bonding": 3, "is_polar": false, "nearest_neighbours_Å": {"Ce–Br": 2.92, "Pb–Br": 2.96, "Tl–Br": 3.25}, "neighbours": {"Tl": "6 Br (2 at 3.25 and 4 at 3.26 Å) [TlBr₆ octahedron, angles 78 to 102°]", "Pb": "6 Br (2 at 2.96, 2 at 3.04 and 2 at 3.19 Å) [PbBr₆ octahedron, angles 80 to 98°]", "Ce": "6 Br (4 at 2.92 and 2 at 2.96 Å) [CeBr₆ octahedron]", "Br1": "2 Pb at 2.96 Å (100° apart) and 1 Tl at 3.25 Å", "Br2": "1 Ce at 2.96 Å and 2 Pb at 3.19 Å", "Br3": "1 Ce at 2.92 Å, 1 Pb at 3.04 Å and 1 Tl at 3.26 Å"}, "lowest_mixture_of_other_formulas": [{"formula": "PbBr2", "space_group": "C2/c", "share_of_atoms": 0.5, "formation_energy_eV_per_atom": -1.07, "structure_is_from": "our own calculations"}, {"formula": "Tl2CeBr5", "space_group": "Pnma", "share_of_atoms": 0.333, "formation_energy_eV_per_atom": -1.652, "structure_is_from": "Alexandria"}, {"formula": "CeBr3", "space_group": "P6_3/m", "share_of_atoms": 0.167, "formation_energy_eV_per_atom": -2.246, "structure_is_from": "the Materials Project"}], "energy_above_that_mixture_meV_per_atom": 47}, "notes_on_the_results": {"notes": ["The lowest orders that were compared lie within 1 meV per magnetic atom of each other, so in this method the crystal would order only below about 10 K, if at all, unless other pairs of spins couple more strongly.", "Through its 6 Br, Tl shares edges with 2 Ce, and corners with 8 Pb. Through its 6 Br, Pb shares edges with 2 Pb, and corners with 4 Tl and 4 Ce. Through its 6 Br, Ce shares edges with 2 Tl, and corners with 8 Pb.", "The PbBr₂ in the mixture lies 8 meV per atom below a measured form, which is in space group Pnma (COD 9009196).", "The magnetic order is undecided, since the lowest states are too close to rank with confidence.", "Occupations of the f shells' natural orbitals, out of 1 for each spin, with U = 1 eV on Ce: Ce, majority 1.00, 0.04, 0.03 × 2, 0.01 × 3 and minority 0.02 × 3, 0.01 × 3, 0.00.", "The band gap is direct, at the zone-boundary point k = (0.5, 0.5, −0.5). Both edges of the gap belong to the majority spin. The valence bands are as high at the zone-boundary point k = (0, 0.5, 0), to within 0.01 eV. Here k is in the reciprocal axes of the conventional cell."]}, "run_times": {"relaxation_and_ground_state": ["The learned potential PET-MAD, first guess at the structure, which DFT may not use (12 atoms): 13 s on 4 vCPUs (AMD EPYC).", "r²SCAN+U single point, 14 runs: from 39 s (12 atoms, 16 k-points, light settings) to 5.1 min (24 atoms, 8 k-points, spin-polarised, light settings) on 4 vCPUs (Intel Xeon), summing to 25 min.", "r²SCAN+U search for the lowest filling of the orbitals, 2 runs (12 atoms, 8 k-points, spin-polarised, light settings): 56 s to 2.0 min each on 4 vCPUs (Intel Xeon).", "r²SCAN+U relaxation, 4 runs (spin-polarised): from 78 s (12 atoms, 96 k-points, 2 steps) to 8.0 min (24 atoms, 48 k-points, 2 steps) on 16 vCPUs, summing to 17 min.", "r²SCAN+U relaxation, with its SCF unconverged (12 atoms, 90 k-points, spin-polarised): 3.7 min on 16 vCPUs (Intel Xeon).", "r²SCAN+U single point with band energies, 3 runs (12 atoms, spin-polarised): from 40 s (16 k-points, bands at 20 k-points) to 3.0 min (96 k-points, bands at 42 k-points) on 16 vCPUs (Intel Xeon), summing to 6.2 min.", "r²SCAN+U+SOC single point with band energies, 2 runs (12 atoms, 16 k-points): 5.3 min (bands at 20 k-points) and 5.6 min (with a search for the band edges over many further k-points) on 16 vCPUs.", "Together these used 12 vCPU-hours."]}}